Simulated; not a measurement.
{"formula": "GdTaC2", "space_group": "R-3m", "property": "orbital make-up of the electronic states", "method": {"name": "r²SCAN, with Löwdin's projections of the states", "program": "our DFT code", "known_error": "In our tests on 61 crystals, our DFT code and VASP agreed within 0.05 eV on a centre and 1 point on a share nine times in ten, but another choice of orbitals often changes a share by 10 to 60% of itself, and typically moves a centre by 0.1 eV, or by 0.3 for an early metal's d and 0.7 for a metal's p."}, "notes": ["Our DFT code projects the states on free atoms' orbitals, made orthogonal by Löwdin's method, and our own script averages over energy, so counts and shares are approximate.", "A shell's centre is the mean energy of the middle 80% of its filled states, over all its element's atoms, and its marks are the means around their 10% and 90% points. Its count includes its share of the bonds, so a formally empty shell has one too.", "r²SCAN puts Gd's filled 4f states about 3 eV too high, and its empty ones too low.", "Energies are from the Fermi level, and states are counted down to −12 eV, or −17 for Gd 5d, Ta 5d and C 2p. A shell may have gaps between its marks, so its centre is a mean and needn't be a level. Weight in a distant band can pull a mark far out, and the centre too.", "Densities of states are of both spins, and are converged to about 5%, except beside narrow peaks and in dips. Those at the Fermi level are averaged over about 0.1 eV, so beside a steep edge they take in its tail.", "The rest of the states lies in shells that aren't named, such as most elements' outer s, or in no orbital, as between the atoms. Most metals' empty p shells aren't projected on, so their neighbours' counts and shares take in part of that weight.", "The d shell of Gd is wide enough to take in part of the neighbours' states, so its weight in the filled states and at the Fermi level can be too high.", "These states are calculated without spin–orbit coupling, which would split Gd 4f and Ta 5d.", "The remaining notes are on the crystal's structure and ground state.", "r²SCAN can choose the wrong magnetic order in a metal."], "caution": "The crystal's structure or ground state is in some doubt; see the notes after the results.", "structure": {"cell": {"a": 3.306, "c": 16.963}, "sites": [["Gd", "3a", 0, 0, 0], ["Ta", "3b", 0, 0, 0.5], ["C", "6c", 0, 0, 0.2378]], "relaxed_in": "r²SCAN", "starting_structure": "a calculated one, made by putting other elements into a structure from the Materials Project or the Crystallography Open Database and relaxing it with the learned potential PET-OMat"}, "values": {"filled_shells": {"Gd 5d": {"electrons_per_atom": 2.1, "centre_eV": null, "lower_mark_eV": null, "upper_mark_eV": -1.0}, "Gd 4f": {"electrons_per_atom": 7.0, "centre_eV": -3.82, "lower_mark_eV": -4.0, "upper_mark_eV": -3.5}, "Ta 5d": {"electrons_per_atom": 3.5, "centre_eV": null, "lower_mark_eV": null, "upper_mark_eV": -1.5}, "C 2p": {"electrons_per_atom": 3.2, "centre_eV": -2.68, "lower_mark_eV": -4.6, "upper_mark_eV": -0.9}}, "states_at_the_fermi_level_per_eV_per_atom": 0.15, "mean_states_per_eV_per_atom_in_ranges_from_the_fermi_level": {"−1.5 to 0 eV": 0.4, "−0.3 to 0 eV": 0.16, "0 to 0.3 eV": 0.14, "0 to 1.5 eV": 0.24}, "shares_at_the_fermi_level_percent": {"C 2p": 60, "Ta 5d": 17, "Gd 5d": 14, "Gd 4f": 5, "the rest": 4}, "states_at_the_fermi_level_per_eV_per_atom_of_its_element": {"Gd 5d": 0.084, "Gd 4f": 0.03, "Ta 5d": 0.099, "C 2p": 0.18}}, "ground_state": {"method": "r²SCAN", "program": "our DFT code", "energy_above_hull_meV_per_atom": 0, "magnetic_order": "antiferromagnetic", "kind_of_order_is_decided_in_this_method": false}, "notes_on_the_results": {"notes": ["Part of Gd 5d lies far down, among the s bands, which pull its lower mark down to −10.3 eV, and can pull its centre too, which comes out at −3.34 eV, so neither is given as a value.", "Part of Ta 5d lies far down, among the s bands, which pull its lower mark down to −9.7 eV, and can pull its centre too, which comes out at −3.72 eV, so neither is given as a value.", "Within 1.5 eV of the Fermi level the density of states, per eV and atom and averaged over about 0.1 eV, is highest (0.72) at the lower end of that range. Within 1.5 eV of the Fermi level it is lowest (0.13) at +0.15 eV.", "The remaining notes are on the crystal's structure and ground state.", "The magnetic order is undecided, since the lowest states are too close to rank with confidence."]}, "run_times": {"this_property": ["Our DFT code, r²SCAN single point with density of states (16 atoms, 12×12×12 k-mesh, 23×23×23 k-mesh for the density of states, spin-polarised): 9.0 min on 16 vCPUs (Intel Xeon)."]}}